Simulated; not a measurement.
{"formula": "CaFe4(PO4)4", "space_group": "P1", "property": "electronic permittivity and Born charges", "method": {"name": "HSE06 perturbation theory, with the ions held, on the structure from r²SCAN+U (U = 2.5 eV on Fe), in its magnetic order", "program": "dft", "known_error": "In our tests of HSE06 on 15 magnetic insulators, beside four in which it gave no value or didn't finish, the electronic permittivity was typically 6% from the measured one, and no crystal's mean error was much over 10%, except in two compounds of Eu, whose values were 20 and 51% too high."}, "notes": ["The indices and the reflectance, at normal incidence, hold well below the gap and above the vibrations, and the polarisability is by Clausius and Mossotti's relation. A single permittivity is a mean over directions, and the single index and the reflectance follow from the mean electronic permittivity. The principal indices are listed lowest first, and the birefringence is their spread.", "Tensors have x along a and y in the plane of a and b, and a Born tensor is that of the atom at its site's listed position, with a row for each direction of the field. An element's sites are numbered in the structure's order.", "The structure's stability wasn't tested in HSE06.", "The remaining notes are on the crystal's structure and ground state.", "In our tests on oxides, the gap in r²SCAN with a U missed measured ones by 0.5 eV on average, and was about as often too wide as too narrow.", "r²SCAN+U can choose the wrong magnetic order, or give one to a crystal that really has none."], "caution": "Some of these results are doubtful; see the notes after them.", "structure": {"cell": {"a": 5.371, "b": 8.455, "c": 8.719, "alpha": 93.58, "beta": 93.69, "gamma": 102.97}, "sites": [["Ca", "1a", -0.0054, -0.0029, -0.0012], ["Fe", "1a", 0.2915, 0.6819, 0.0133], ["Fe", "1a", 0.3842, 0.2408, 0.4971], ["Fe", "1a", 0.7477, 0.7901, 0.5145], ["Fe", "1a", 0.7084, 0.3201, 0.0139], ["P", "1a", 0.1943, 0.3231, 0.1717], ["P", "1a", 0.2482, 0.852, 0.3388], ["P", "1a", 0.7403, 0.6687, 0.8386], ["P", "1a", 0.884, 0.1785, 0.6746], ["O", "1a", 0.0284, 0.7482, 0.8577], ["O", "1a", 0.1674, 0.2538, 0.6548], ["O", "1a", 0.1601, 0.4764, 0.0969], ["O", "1a", 0.1737, 0.8458, 0.1658], ["O", "1a", 0.3004, 0.0281, 0.4086], ["O", "1a", 0.325, 0.3682, 0.3361], ["O", "1a", 0.3512, 0.2256, 0.0761], ["O", "1a", 0.4889, 0.7829, 0.3579], ["O", "1a", 0.6107, 0.7915, 0.9272], ["O", "1a", 0.6435, 0.6485, 0.6661], ["O", "1a", 0.7182, 0.2749, 0.5876], ["O", "1a", 0.6636, 0.5065, 0.9074], ["O", "1a", 0.8209, 0.9992, 0.6102], ["O", "1a", 0.8423, 0.1802, 0.846], ["O", "1a", 0.922, 0.2115, 0.1684], ["O", "1a", 1.0317, 0.7477, 0.4204]], "relaxed_in": "r²SCAN+U (U = 2.5 eV on Fe)", "starting_structure": "a calculated one from the Alexandria database"}, "values": {"electronic_permittivity": 2.6, "refractive_index": 1.61, "principal_refractive_indices": [1.585, 1.61, 1.645], "birefringence": 0.06, "reflectance_below_the_gap": 0.055, "electronic_polarisability_Å3_per_formula_unit": 31.9, "electronic_permittivity_tensor": [[2.64, -0.04, 0.04], [-0.04, 2.54, -0.06], [0.04, -0.06, 2.63]], "born_charges_e": [{"site": "Ca", "mean": 2.37, "tensor": [[1.94, -0.01, 0.37], [-0.05, 2.85, 0.32], [0.48, -0.15, 2.33]]}, {"site": "Fe1", "mean": 2.32, "tensor": [[2.48, 0.02, -0.13], [0.01, 2.47, -0.19], [-0.35, -0.08, 2.0]]}, {"site": "Fe2", "mean": 3.07, "tensor": [[3.29, -0.1, -0.01], [-0.16, 2.81, -0.17], [0.35, -0.18, 3.12]]}, {"site": "Fe3", "mean": 3.03, "tensor": [[3.15, -0.17, 0.24], [0.13, 2.86, -0.26], [-0.19, -0.3, 3.08]]}, {"site": "Fe4", "mean": 2.39, "tensor": [[2.78, -0.19, 0.25], [-0.2, 2.3, -0.35], [0.05, -0.24, 2.08]]}, {"site": "P1", "mean": 3.55, "tensor": [[3.47, -0.17, 0.09], [-0.54, 3.14, -1.1], [0.73, 0.39, 4.04]]}, {"site": "P2", "mean": 4.02, "tensor": [[4.52, 0.23, -0.62], [-0.14, 3.63, 0.67], [0.32, -0.41, 3.92]]}, {"site": "P3", "mean": 3.57, "tensor": [[3.17, -0.11, -0.16], [0.01, 3.38, -1.15], [0.37, 0.23, 4.14]]}, {"site": "P4", "mean": 4.04, "tensor": [[4.58, -0.36, 0.52], [-0.07, 3.6, 0.6], [-0.46, -0.51, 3.95]]}, {"site": "O1", "mean": -1.68, "tensor": [[-2.22, -0.21, -0.44], [-0.12, -1.37, 0.07], [-0.58, -0.15, -1.44]]}, {"site": "O2", "mean": -1.81, "tensor": [[-2.84, -0.51, 0.82], [-0.42, -1.06, -0.01], [0.95, 0.25, -1.53]]}, {"site": "O3", "mean": -1.78, "tensor": [[-1.27, 0.1, -0.18], [0.11, -2.77, 0.89], [-0.34, 0.46, -1.32]]}, {"site": "O4", "mean": -1.84, "tensor": [[-1.35, 0.26, -0.05], [0.3, -1.39, -0.36], [-0.26, 0.04, -2.78]]}, {"site": "O5", "mean": -1.72, "tensor": [[-1.05, 0.1, 0.12], [0.1, -2.85, -0.89], [-0.03, -0.58, -1.26]]}, {"site": "O6", "mean": -1.76, "tensor": [[-1.04, 0.15, -0.58], [0.35, -1.27, 0.97], [-0.79, 0.34, -2.97]]}, {"site": "O7", "mean": -1.73, "tensor": [[-2.34, -0.01, 0.54], [-0.08, -1.41, -0.04], [0.38, -0.28, -1.45]]}, {"site": "O8", "mean": -1.86, "tensor": [[-2.92, 0.5, -0.86], [0.43, -1.07, -0.05], [-0.94, 0.2, -1.59]]}, {"site": "O9", "mean": -1.72, "tensor": [[-2.11, 0.02, 0.62], [-0.1, -1.59, -0.1], [0.54, -0.27, -1.46]]}, {"site": "O10", "mean": -1.77, "tensor": [[-0.85, -0.04, -0.13], [-0.05, -1.48, 1.12], [-0.2, 0.56, -2.99]]}, {"site": "O11", "mean": -1.85, "tensor": [[-2.93, 0.62, -1.18], [0.38, -1.16, 0.13], [-0.89, 0.29, -1.46]]}, {"site": "O12", "mean": -1.77, "tensor": [[-1.19, 0.21, -0.04], [0.17, -2.74, 0.97], [-0.02, 0.62, -1.39]]}, {"site": "O13", "mean": -1.75, "tensor": [[-1.05, 0.13, -0.04], [0.07, -2.9, -0.89], [0.07, -0.55, -1.3]]}, {"site": "O14", "mean": -1.84, "tensor": [[-1.33, 0.26, 0.05], [0.33, -1.32, -0.4], [0.36, 0.14, -2.87]]}, {"site": "O15", "mean": -1.69, "tensor": [[-2.13, -0.16, -0.31], [-0.11, -1.53, 0.09], [-0.47, -0.09, -1.39]]}, {"site": "O16", "mean": -1.79, "tensor": [[-2.77, -0.57, 1.11], [-0.35, -1.15, 0.13], [0.91, 0.28, -1.45]]}]}, "ground_state": {"method": "r²SCAN+U", "program": "dft", "energy_above_hull_meV_per_atom": 74, "magnetic_order": "ferrimagnetic"}, "notes_on_the_results": {"notes": ["Where the gap without exact exchange is narrow or closed, as it is here, HSE06's electronic permittivity can be far off.", "The remaining notes are on the crystal's structure and ground state.", "The crystal's relaxation moved far from the starting structure.", "Its opposed Fe moments are equal, as in an antiferromagnet, and it counts as ferrimagnetic only because no symmetry relates their sites."]}, "run_times": {"this_property": ["HSE06 single point (25 atoms, 24 k-points, spin-polarised): 20 min on 16 vCPUs (Intel Xeon).", "HSE06 DFPT permittivity and Born charges with their ground state (25 atoms, 24 k-points, further k-points of its own for the field's response, spin-polarised): 20 min on 32 vCPUs (Intel Xeon).", "Together these used 16 vCPU-hours."]}}